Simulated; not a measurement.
{"formula": "Cs2Mg(SO4)2·6H2O", "space_group": "P2_1/c", "property": "orbital make-up of the electronic states", "method": {"name": "r²SCAN, with Löwdin's projections of the states", "program": "our DFT code", "known_error": "In our tests on 61 crystals, our DFT code and VASP agreed within 0.05 eV on a centre and 1 point on a share nine times in ten, but another choice of orbitals often changes a share by 10 to 60% of itself, and typically moves a centre by 0.1 eV, or by 0.3 for an early metal's d and 0.7 for a metal's p."}, "notes": ["Our DFT code projects the states on free atoms' orbitals, made orthogonal by Löwdin's method, and our own script averages over energy, so counts and shares are approximate.", "A shell's centre is the mean energy of the middle 80% of its filled states, over all its element's atoms, and its marks are the means around their 10% and 90% points. Its count includes its share of the bonds, so a formally empty shell has one too.", "What a shell has below the lowest energy that is counted, as in the 2s bands of N, O and F, is left out, so its count can be short.", "Energies are from the valence-band top, and states are counted down to −12 eV, or −17 for Cs 5p. A shell may have gaps between its marks, so its centre is a mean and needn't be a level. Weight in a distant band can pull a mark far out, and the centre too.", "The shares of the highest filled and the lowest empty state are means over any states that are degenerate with them. Those within 0.3 eV can differ, since a flatter band nearby can outweigh that state.", "The empty d shell of Cs isn't projected on, so the other atoms' shares take in part of that weight.", "These states are calculated without spin–orbit coupling, which would split Cs 5p.", "The remaining notes are on the crystal's structure and ground state.", "The gap in r²SCAN is typically 20 to 30% too narrow, by our tests."], "caution": "Some of these results are doubtful; see the notes after them.", "values": {"filled_shells": {"Cs 5p": {"electrons_per_atom": 6.0, "centre_eV": -5.77, "lower_mark_eV": -6.1, "upper_mark_eV": -4.8}, "H 1s": {"electrons_per_atom": 0.4, "centre_eV": -6.89, "lower_mark_eV": -8.1, "upper_mark_eV": -4.3}, "S 3p": {"electrons_per_atom": 1.2, "centre_eV": -5.58, "lower_mark_eV": -7.0, "upper_mark_eV": -3.6}, "O 2p": {"electrons_per_atom": 5.0, "centre_eV": -2.98, "lower_mark_eV": -7.0, "upper_mark_eV": -0.2}}, "shares_within_0.3_eV_of_the_valence_band_top_percent": {"O 2p": 98, "the rest": 1}, "shares_within_0.3_eV_of_the_conduction_band_bottom_percent": {"H 1s": 14, "O 2p": 3, "the rest": 83}, "shares_of_the_highest_filled_state_percent": {"O 2p": 98, "the rest": 2}, "shares_of_the_lowest_empty_state_percent": {"H 1s": 14, "O 2p": 2, "the rest": 85}}, "structure": {"cell": {"a": 6.36, "b": 12.817, "c": 9.302, "beta": 106.96}, "sites": [["Cs", "4e", 0.3529, 0.1445, 0.6299], ["Mg", "2a", 0, 0, 0], ["H", "4e", 0.019, 0.6827, 0.6515], ["H", "4e", 0.0754, 0.5963, 0.7748], ["H", "4e", 0.0866, 0.1291, 0.2357], ["H", "4e", 0.3181, 0.0988, 0.2123], ["H", "4e", 0.3117, 0.639, 0.5216], ["H", "4e", 0.3362, 0.561, 0.4009], ["S", "4e", 0.2598, 0.6461, 0.1033], ["O", "4e", 0.0033, 0.1084, 0.8315], ["O", "4e", 0.06, 0.6829, 0.141], ["O", "4e", 0.1605, 0.1083, 0.1616], ["O", "4e", 0.1973, 0.5803, 0.9671], ["O", "4e", 0.2909, 0.5652, 0.4927], ["O", "4e", 0.3899, 0.7371, 0.0806], ["O", "4e", 0.3981, 0.583, 0.2305]], "relaxed_in": "r²SCAN", "starting_structure": "a measured one from the Crystallography Open Database"}, "ground_state": {"method": "r²SCAN", "program": "our DFT code", "energy_above_hull_meV_per_atom": 0, "magnetic_order": "none"}, "notes_on_the_results": {"notes": ["The highest energy at which Cs 5p holds most of the states is −5.63 eV, with no empty range between that and the next filled states.", "The rest of the states lies in shells that aren't named, such as most elements' outer s, or in no orbital, as between the atoms. At the conduction-band bottom it is so large that the named shells are a poor description. Most metals' empty p shells aren't projected on, so their neighbours' counts and shares take in part of that weight."]}, "run_times": {"this_property": ["Our DFT code, r²SCAN single point with density of states (62 atoms, 36 k-points, 315-point k-mesh for the density of states): 2.2 min on 16 vCPUs (AMD EPYC)."]}}